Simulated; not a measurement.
{"formula": "SrAu2Ge2", "space_group": "I4/mmm", "property": "barrier to an atom's migration", "of": {"atom": "Sr", "mechanism": "vacancy", "path": "the easiest"}, "method": {"name": "r²SCAN in a supercell, on paths from nudged elastic bands in the learned potential PET-MAD", "program": "The DFT code, with UPET 0.3.1 and ASE 3.30 for the paths", "known_error": ""}, "notes": ["The barrier is the least energy, above the lowest form of one isolated vacancy, at which the hops that were found join into an endless path. The energy to make the vacancy, its binding to other defects, and zero-point motion are left out.", "The supercell has 45 atoms and repeats every 10.4 Å, with the crystal's lattice held. The vacancy is neutral, since the crystal is a metal.", "The potential's own figures and the size corrections come from structures that the learned potential PET-MAD relaxed and DFT didn't. The potential was trained on r²SCAN.", "Each energy has its own size correction, for the strain between the defect and its periodic copies, which the potential finds in a cell of 270 atoms.", "The search follows a limited number of forms and hops, and can miss a lower path.", "Fixed settings of the search for hops, unless a run says otherwise: BFGS relaxes the defect's forms to 0.015 eV/Å or for 150 steps, whichever comes first. Each hop is first relaxed halfway along, in up to 5 of the roomiest ways past the atoms in between. Only hops that may bear on a barrier, and a few more, get a band, by one of those ways. Another way gets one only if its middle lies below that band's top, so a lower way can be missed. A band starts with 5 to 9 images between its ends, and has springs of 1 eV/Å² and the improved tangent. FIRE moves it to 0.3 eV/Å or for 25 steps, and then, with its top image climbing and looser limits for the others, to 0.04 eV/Å or for 80 steps. A band that passes a resting place is split there. A top image that hasn't settled is then moved on its own, by BFGS. A hop is given up if its ends relax to other places, if over 0.12 eV/Å is left on its top image, or if an atom jumps over 2.2 Å between images. In a larger cell BFGS relaxes each form and saddle to 0.01 eV/Å or for 110 steps, with a saddle kept from moving along its unstable mode, or along its band if none is found. It counts as lost there if its fastest atom's distance to one of its 4 nearest neighbours changes by over 0.3 Å. Any band still running 120 minutes into the search is stopped, and so is any relaxation at 180 minutes.", "Fixed settings of the denser bands in PET-MAD: up to 12 hops that still have no saddle, and may decide the easiest path or the barrier that was asked for, get such bands from two starts, and keep the lower. Those have 7 to 35 images between their ends, whatever number the run has set, and springs of 5 eV/Å². FIRE moves them whole for up to 250 steps, and only then do their top images climb, by BFGS. They are given up 220 minutes into the search, and in this potential the search's other two limits on time are 180 minutes longer than usual.", "Fixed settings of DFT's correction of a hop: it takes up to 10 quasi-Newton steps, which start from the potential's force constants and move no atom over 0.2 Å. They end once the next is predicted to change the energy by under 0.02 eV, or 0.06 after the last that is allowed, and that change is added. A saddle whose first forces reach 0.15 eV/Å (rms) is also tested by a step off it, if any step is left.", "The values leave out spin–orbit coupling."], "caution": "Some of these results are doubtful; see the notes after them.", "values": {"barrier_eV": 2.02, "path_crosses_the_crystal": "in the ab plane", "hops_calculated_in_DFT": [{"between": "two Sr sites", "length_Å": 4.55, "direction": "along a", "saddle_above_the_lowest_form_eV": 2.02}], "neighbours_of_the_moving_atom": {"at_the_limiting_saddle": "4 Ge at 2.96 to 3.00 Å and 2 Au at 3.11 to 3.19 Å", "nearest_other_atom_there": "Au at 3.73 Å", "nearest_Ge_there_had_they_not_moved": "2.50 to 2.70 Å", "nearest_Ge_when_it_is_on_its_lattice_site": "10 at 3.45 to 3.93 Å"}, "size_correction_in_the_barrier_eV": -0.24, "by_the_learned_potential_alone": {"barrier_eV": 2.28, "energies_along_the_limiting_hop_without_size_correction_eV": [0.01, 0.19, 0.78, 1.62, 2.26, 2.52, 2.3, 1.67, 0.83, 0.2, 0.01], "limiting_hop_bows_by_Å": 0.2}}, "structure": {"cell": {"a": 4.549, "c": 10.365}, "sites": [["Sr", "2a", 0, 0, 0], ["Au", "4d", 0, 0.5, 0.25], ["Ge", "4e", 0, 0, 0.3789]], "relaxed_in": "r²SCAN", "starting_structure": "a measured one from the Crystallography Open Database"}, "ground_state": {"method": "r²SCAN", "program": "dft", "energy_above_hull_meV_per_atom": 0, "magnetic_order": "none"}, "notes_on_the_results": {"notes": ["For the vacancy, DFT's energy is that of a structure which the potential relaxed and DFT didn't, since DFT's forces on it were already small. Only hops between Sr's own sites were tried, though in an alloy a path through another element's may be lower.", "On the potential's vacancy and saddle, r²SCAN found forces of 0.06 eV/Å (rms). Relaxing the saddle in r²SCAN moved atoms by up to 0.20 Å. That took 1 step for the saddle.", "Of 3 candidate hops, the potential has a finished band for 2. The search dropped 1 of the 3 beforehand, for lying over about 5 eV halfway or for sliding to another resting place. With no correction for the cell's size, it has the limiting hop's top at 2.52 eV. The lowest hop that this calculation left to the potential is one of 6.43 Å along ⟨110⟩, with its top at 3.91 eV.", "No barrier is given for all three directions, since the search in the learned potential found no path in all three directions among the hops of up to 7.9 Å that it screened. It dropped 1 of those, for lying over about 5 eV halfway or for sliding to another resting place. Longer hops weren't tried.", "In the supercell the potential has 2.52 eV for the saddle that limits its own easiest path, and on the same structures, with no atom moved, a second potential, PET-OMat, has 2.43 eV."]}, "run_times": {"this_property": ["The learned potential PET-MAD, relaxations and nudged elastic bands for a vacancy's hops, then single points of the smaller cell in PET-OMat (44 atoms, at least 2 paths, minima and saddles relaxed again with 269 atoms): 3.5 min on 16 vCPUs (AMD EPYC).", "The learned potential PET-MAD, finite-difference Hessian to precondition DFT's steps, 2 runs (44 atoms): 35 to 36 s each on 4 vCPUs (AMD EPYC).", "r²SCAN single point, 3 runs (44 atoms, 4×4×4 k-mesh): 63 to 96 s each on 16 vCPUs (AMD EPYC), summing to 3.9 min.", "Together these used 2.0 vCPU-hours."]}}